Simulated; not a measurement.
{"formula": "MnPO4", "space_group": "C2/c", "property": "relaxed structure and formation energy", "method": {"name": "r²SCAN+U (U = 1.7 eV on Mn)", "program": "dft", "known_error": "On oxides and halides with a U in our tests, it missed measured formation enthalpies by 0.03 eV per atom and volumes by 1% on average. Its competing phases and elements may have used any of our builds. Put on one zero, their energies agreed within 0.13 meV per atom in nine of ten, but about one magnetic run in fifty ended in another state."}, "notes": ["A learned potential took the relaxation's first steps, and DFT finished it. No distortion of lower symmetry was looked for, except any that an order of spins or orbitals brings, so the crystal may be unstable against one.", "The hull is built from a list of measured and predicted phases of these elements, in the same method. Most of those were relaxed by a learned potential and then loosely by DFT, which in a few left the potential's cell as it was.", "The energies of the metals with a U, and of O₂, F₂ and Cl₂, each have a shift that is fitted to measured formation enthalpies.", "A label such as O1 counts that element's sites, in the structure's order.", "The formation energy is relative to Mn's fitted energy, black P (measured enthalpies usually start from red P or else from white P, which lies higher) and O₂'s fitted energy.", "In our tests on oxides, the gap in r²SCAN with a U missed measured ones by 0.5 eV on average, and was about as often too wide as too narrow.", "r²SCAN+U can choose the wrong magnetic order, or give one to a crystal that really has none."], "caution": "Some of these results are doubtful; see the notes after them.", "values": {"formation_energy_eV_per_atom": -2.276, "energy_above_hull_meV_per_atom": 64, "band_gap_eV": 1.81, "gap_is_direct": false, "least_direct_gap_eV": 1.82, "density_g_per_cm3": 3.07, "volume_Å3_per_atom": 13.52, "magnetic_order": "antiferromagnetic", "kind_of_order_is_decided_in_this_method": true, "net_moment_μB_per_formula_unit": 0.0, "dimensions_of_bonding": 3, "is_polar": false, "nearest_neighbours_Å": {"P–O": 1.5, "Mn–O": 1.83}, "neighbours": {"Mn": "5 O at 1.83 to 2.13 Å", "P": "4 O (1 at 1.50, 2 at 1.53 and 1 at 1.59 Å)", "O1": "1 P at 1.59 Å and 2 Mn at 1.93 and 2.13 Å", "O2": "1 P at 1.53 Å and 1 Mn at 1.90 Å (P–O–Mn 141°)", "O3": "1 P at 1.53 Å and 1 Mn at 1.83 Å (P–O–Mn 140°)", "O4": "1 P at 1.50 Å and 1 Mn at 1.97 Å (P–O–Mn 164°)"}, "shortest_distances_of_other_pairs_Å": {"Mn–Mn": 3.17}, "lowest_mixture_of_other_formulas": [{"formula": "Mn7(P2O7)4", "space_group": "C222_1", "share_of_atoms": 0.597, "formation_energy_eV_per_atom": -2.424, "structure_is_from": "the Materials Project"}, {"formula": "MnP2O7", "space_group": "P-1", "share_of_atoms": 0.278, "formation_energy_eV_per_atom": -2.249, "structure_is_from": "the Materials Project"}, {"formula": "MnO2", "space_group": "P4_2/mnm", "share_of_atoms": 0.125, "formation_energy_eV_per_atom": -1.836, "structure_is_from": "the Materials Project"}], "energy_above_that_mixture_meV_per_atom": 26}, "measured": ["Measured on MnPO4 (purpurite, Pnma): density 3.4 g/cm³."], "structure": {"cell": {"a": 9.364, "b": 7.573, "c": 9.999, "beta": 113.73}, "sites": [["Mn", "8f", 0.2249, 0.0601, 0.4269], ["P", "8f", 0.0772, 0.2238, 0.0769], ["O", "8f", 0.1076, 0.2374, 0.4774], ["O", "8f", 0.1107, 0.1324, 0.9564], ["O", "8f", 0.1276, 0.4174, 0.0949], ["O", "8f", 0.1429, 0.1246, 0.2184]], "relaxed_in": "r²SCAN+U (U = 1.7 eV on Mn)", "before_relaxation": {"source": "a calculated one from the Alexandria database", "space_group": "C2/c", "cell": {"a": 9.472, "b": 7.687, "c": 10.262, "beta": 113.83}, "sites": [["Mn", "8f", 0.2208, 0.0589, 0.4225], ["P", "8f", 0.0786, 0.2237, 0.0796], ["O", "8f", 0.1054, 0.2378, 0.4731], ["O", "8f", 0.1119, 0.1332, 0.9611], ["O", "8f", 0.1284, 0.4161, 0.097], ["O", "8f", 0.1446, 0.1242, 0.2185]]}}, "notes_on_the_results": {"notes": ["Through its 5 O, Mn shares an edge with 1 Mn, and corners with 5 P. Through its 4 O, P shares corners with 5 Mn.", "The crystal lies 64 meV per atom above another structure of this formula, one built by analogy with a form of MnAsO₄, in space group P2_1/c. That structure has a formation energy of −2.340 eV per atom and 11.3 Å³ per atom, and is listed with 24 atoms in its primitive cell. On its own mesh of k-points, that structure's gap is 1.2 eV in r²SCAN+U (a full calculation may find another magnetic order, and a gap that differs by about 1 eV).", "In rougher runs, whose k-points may differ, another magnetic order lies only 1.7 meV per Mn above the one that is given, and has a gap in r²SCAN+U that is about 0.4 eV narrower.", "Occupations of the d shells' natural orbitals, out of 1 for each spin, with U = 1.7 eV on Mn: Mn, majority 0.99 × 4, 0.41 and minority 0.23, 0.10, 0.09, 0.08 × 2.", "The electrons with a U may settle in several states, and this is the lowest that a search found in this cell.", "The band gap is indirect, from the zone-boundary point k = (0.5, 0.5, −0.5) to Γ. The least direct gap lies at Γ. Here k is in the reciprocal axes of the conventional cell."]}, "run_times": {"relaxation_and_ground_state": ["The learned potential PET-OMat, first guess at the structure, which DFT may not use (24 atoms): 9 s on 4 vCPUs (Intel Xeon).", "r²SCAN+U single point, 4 runs (24 atoms, spin-polarised): from 27 s (18 k-points, light settings) to 41 s (30 k-points) on 4 vCPUs (Intel Xeon), summing to 2.4 min.", "r²SCAN+U single point, 15 runs (spin-polarised): from 5 s (24 atoms, 48 k-points, light settings) to 58 s (24 atoms, 128 k-points) on 16 vCPUs, summing to 4.6 min.", "r²SCAN+U search for the lowest filling of the orbitals, 2 runs (24 atoms, 9 k-points, spin-polarised, light settings): 44 to 61 s each on 4 vCPUs (Intel Xeon).", "r²SCAN+U relaxation (24 atoms, 30 k-points, spin-polarised, 9 steps): 30 s on 16 vCPUs (Intel Xeon).", "r²SCAN+U single point with band energies, 2 runs (24 atoms, 128 k-points, spin-polarised): 16 s (bands at 12 k-points) and 70 s (bands at 75 k-points) on 16 vCPUs.", "Together these used 2.0 vCPU-hours."]}}